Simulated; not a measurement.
{"material": "amorphous As₁₈Ge₉Te₇₃", "family": "selector and phase-change alloys", "design": {"base": "Te", "second": "As", "second_percent": 18, "third": "Ge", "third_percent": 9, "fourth": null, "fourth_percent": 0}, "nominal_atomic_percent": {"As": 18.0, "Ge": 9.0, "Te": 73.0}, "method": "One cell of this glass, which learned potentials quenched from the melt and DFT then relaxed. One cell's values scatter about the glass's. The melts were cooled under a load, which was chosen to bring six trial glasses near their measured densities. So fast a quench leaves more disorder than a real glass has, and the composition may really crystallise or unmix. VASP then calculated the cells in r²SCAN+rVV10 at one k-point, without spin. A cell counts as relaxed if no force is over 0.15 eV/Å. A learned potential proposes how the ions follow a strain or a field, and directions in which it slides are pinned. That can leave one cell's modulus a fifth too high. The moduli are Voigt's averages, an upper bound. Neighbours are counted within 0.4 Å of the sum of their covalent radii but not across four-membered rings, and their means are over the atoms. The mean bond length averages each kind of bond's median. The formation energy is from the elements' crystals and molecules, whose runs had their own cutoff and k-meshes, with no correction. The electrons' responses are plain r²SCAN's. The spectrum is of independent electrons on a finer mesh, with the empty bands raised by HSE06's shift. Tauc's line is fitted where α is 100,000 to 400,000 per cm. The index is at 1550 nm, from that spectrum alone. The index leaves out the defects' absorption, below the Tauc gap or under 0.25 eV in r²SCAN. A nearly gapless cell's index can be a fifth from the others'.", "check_against_measurements": {"summary": "Against measurements on chalcogenide films and glasses, this method's mean error, and its root-mean-square error in a change, were: density 3% low and 4% (32 cases, and 1 with no value); Young's modulus 14% low and 20% (32 cases); index 7% high and 11% (18 cases); dielectric constant κ 4% high and 24% (8 cases, and 2 with no value); Tauc gap 22% low and 29% (27 cases). Over amorphous materials of all sorts, they were 1% high and 2% for 50 bond lengths, and 1% high and 13% for 53 coordination numbers. Between like materials the Tauc gap did no better than predicting no change. There were too few cases to judge dielectric constant κ. No formation energy or thermal conductivity was compared.", "properties": {"density": {"bar": "met", "least_change_taken_as_resolved": "10%"}, "Young's modulus": {"bar": "missed, with an error in a change of 20%, against a bar of 13% and 44% for predicting no change", "least_change_taken_as_resolved": "22%"}, "refractive index": {"bar": "missed, with an error in a change of 11%, against a bar of 3.5% and 22% for predicting no change", "least_change_taken_as_resolved": "13%"}, "mean bond length": {"bar": "missed, with an error in a change of 2.7% among films, against a bar of 2% and 22% for predicting no change", "least_change_taken_as_resolved": "4%"}, "mean coordination number": {"bar": "missed, with an error in a change of 13% (15% among films), against a bar of 10% and 69% for predicting no change", "least_change_taken_as_resolved": "17%"}}, "failed": {"Tauc gap, between like materials": "an error in a change of 29%, against a bar of 9% and 24% for predicting no change"}}, "atoms_in_the_cell": {"As": 18, "Ge": 9, "Te": 73}, "density_g_per_cm3": 5.313, "youngs_modulus_gpa": 17.169, "mean_coordination": 2.4, "mean_bond_length_angstrom": 2.689, "formation_energy_ev_per_atom": 0.096, "refractive_index": 4.25, "tauc_gap_ev": 0.785, "bulk_modulus_gpa": 13.025, "shear_modulus_gpa": 6.705, "electronic_dielectric_constant": 14.499, "hse06_gap_between_levels_at_gamma_ev": 1.113, "failures": [], "structure_from_the_learned_potential": {"cubic_cell_side_angstrom": 14.948, "positions_angstrom": {"As": [[3.242, 4.547, 4.402], [7.058, 8.22, 8.181], [12.038, 6.124, 1.657], [12.627, 8.302, 7.888], [5.208, 11.241, 13.306], [8.765, 5.567, 13.246], [5.098, 1.993, 13.115], [13.759, 10.139, 1.678], [2.083, 5.793, 10.467], [0.03, 10.945, 9.322], [9.891, 7.44, 5.982], [9.886, 3.089, 7.617], [7.415, 3.979, 14.594], [1.219, 13.264, 5.724], [0.166, 7.632, 3.865], [7.548, 2.235, 12.849], [4.069, 7.874, 2.594], [0.007, 6.461, 1.688]], "Ge": [[14.135, 7.148, 9.434], [11.643, 10.739, 0.51], [6.515, 12.966, 1.303], [12.634, 10.113, 9.561], [2.769, 11.185, 0.738], [6.759, 12.457, 3.724], [7.466, 0.826, 5.571], [6.064, 9.996, 11.347], [2.411, 14.715, 11.134]], "Te": [[0.557, 12.089, 14.521], [4.407, 8.056, 8.468], [5.273, 0.99, 4.225], [4.918, 14.645, 11.94], [11.92, 11.835, 13.109], [4.02, 13.486, 0.867], [3.279, 3.463, 10.906], [12.489, 2.919, 7.198], [7.67, 0.253, 0.558], [1.425, 2.012, 3.874], [0.6, 5.275, 8.371], [1.804, 10.562, 3.123], [12.692, 8.753, 3.668], [10.483, 6.91, 8.525], [9.03, 2.875, 5.134], [8.648, 10.414, 11.224], [1.883, 2.805, 1.128], [5.083, 5.152, 8.237], [7.236, 10.721, 7.37], [0.474, 5.502, 12.636], [7.388, 6.747, 6.037], [9.858, 14.69, 11.586], [0.836, 0.425, 7.26], [12.624, 0.661, 5.627], [14.612, 5.315, 4.987], [10.542, 12.472, 2.104], [4.769, 11.009, 9.318], [0.939, 8.797, 10.548], [9.594, 0.576, 8.329], [4.71, 13.303, 5.093], [2.615, 6.005, 1.416], [12.079, 4.728, 3.95], [1.192, 14.248, 3.256], [1.205, 0.392, 14.872], [5.462, 7.452, 11.476], [3.176, 4.713, 13.491], [1.554, 12.313, 11.936], [6.865, 0.805, 8.11], [0.805, 1.846, 11.115], [14.598, 8.341, 14.868], [9.195, 3.066, 1.362], [7.666, 4.322, 11.194], [5.78, 4.217, 3.897], [10.159, 8.652, 0.239], [13.328, 0.041, 11.436], [8.8, 13.586, 4.919], [13.188, 13.715, 2.75], [12.136, 9.147, 11.94], [5.874, 6.072, 1.73], [9.415, 5.763, 2.107], [9.739, 10.079, 6.012], [7.735, 13.051, 10.949], [5.194, 1.642, 0.795], [12.418, 3.051, 10.95], [9.392, 9.229, 3.044], [13.425, 0.551, 14.415], [12.982, 4.058, 0.188], [3.376, 3.522, 6.862], [3.698, 9.274, 14.179], [13.956, 11.849, 5.488], [3.896, 10.313, 5.051], [3.535, 7.13, 5.064], [6.531, 9.828, 3.634], [11.041, 12.061, 8.999], [12.564, 1.593, 2.906], [10.348, 14.111, 14.295], [12.687, 6.075, 11.362], [0.449, 9.921, 6.936], [3.031, 14.252, 8.621], [7.392, 11.079, 14.753], [6.982, 7.518, 13.841], [11.048, 3.098, 13.373], [13.121, 13.864, 8.645]]}}, "structure_relaxed_by_dft": {"cubic_cell_side_angstrom": 15.237, "positions_angstrom": {"As": [[3.358, 4.588, 4.579], [7.412, 8.376, 8.137], [11.952, 6.592, 1.298], [13.096, 8.545, 7.884], [5.309, 11.292, 13.549], [8.714, 5.608, 13.697], [5.12, 2.024, 13.533], [13.969, 10.353, 1.686], [2.242, 6.543, 10.818], [14.754, 11.822, 9.374], [10.446, 7.87, 6.093], [10.152, 2.866, 8.008], [7.474, 3.91, 15.092], [1.165, 13.479, 5.642], [0.106, 7.862, 4.007], [7.571, 2.243, 13.244], [3.962, 7.92, 2.582], [15.196, 6.579, 1.875]], "Ge": [[14.603, 7.488, 9.497], [11.811, 10.455, 0.472], [6.558, 13.073, 1.321], [12.813, 10.299, 9.59], [2.805, 11.35, 0.589], [6.667, 12.763, 3.794], [7.677, 0.701, 5.759], [6.222, 10.027, 11.613], [2.518, 15.134, 11.293]], "Te": [[0.594, 12.299, 14.705], [4.866, 7.731, 8.531], [5.521, 1.103, 4.4], [4.939, 14.998, 12.252], [12.278, 12.003, 13.638], [4.083, 13.647, 0.762], [3.6, 3.807, 11.139], [12.761, 2.592, 7.692], [7.83, 0.005, 0.562], [1.813, 1.97, 3.839], [0.901, 5.575, 8.74], [1.681, 10.917, 2.953], [12.938, 8.942, 3.652], [10.905, 7.233, 8.591], [9.29, 2.738, 5.51], [8.792, 10.52, 11.497], [2.138, 2.802, 1.074], [5.708, 4.996, 8.039], [7.082, 10.973, 7.715], [0.765, 5.863, 12.931], [7.949, 7.146, 5.841], [10.094, 14.711, 11.913], [0.531, 0.093, 7.474], [12.915, 0.821, 5.53], [14.752, 5.796, 5.544], [10.233, 11.844, 2.048], [4.92, 10.999, 9.503], [1.111, 9.125, 10.48], [9.83, 0.331, 8.623], [4.651, 13.735, 5.115], [2.496, 6.014, 1.517], [12.351, 4.941, 4.424], [1.008, 14.544, 3.132], [1.352, 0.513, 15.025], [5.804, 7.448, 11.628], [3.313, 4.864, 13.756], [1.373, 12.844, 12.092], [7.102, 0.373, 8.293], [1.248, 2.203, 11.314], [15.04, 8.524, 0.11], [9.388, 3.055, 1.5], [7.682, 4.355, 11.63], [5.89, 4.379, 4.015], [10.656, 8.246, 14.91], [13.684, 0.58, 11.852], [8.876, 13.784, 4.813], [13.505, 14.408, 2.716], [12.263, 9.293, 11.981], [5.816, 6.089, 1.732], [9.657, 5.671, 2.274], [10.051, 10.556, 6.022], [7.874, 13.18, 11.499], [5.446, 1.501, 0.893], [12.599, 3.175, 11.34], [9.196, 9.605, 3.347], [13.805, 0.475, 14.62], [13.054, 4.484, 0.09], [3.558, 3.692, 7.061], [3.691, 9.381, 14.351], [14.334, 11.92, 5.308], [3.6, 10.603, 5.007], [3.487, 7.295, 5.065], [6.204, 10.174, 3.935], [10.806, 11.801, 8.821], [12.967, 2.517, 3.239], [10.751, 14.197, 14.598], [13.14, 6.628, 11.53], [0.486, 10.482, 7.25], [2.868, 14.315, 8.816], [7.379, 11.058, 15.154], [6.91, 7.54, 14.222], [11.159, 3.281, 13.687], [13.08, 13.583, 8.368]]}}, "run_times": ["melt and quench on a learned NEP in LAMMPS, and an anneal on PET-MAD-S 1.6, 6 runs (100 atoms): 791 to 988 s each on 4 vCPUs (AMD EPYC).", "r²SCAN+rVV10 relaxation in VASP, 6 runs (100 atoms): 1,213 to 2,040 s each on 16 vCPUs (AMD EPYC, Intel Xeon).", "r²SCAN response to a field in VASP (100 atoms): 2,046 s on 16 vCPUs (Intel Xeon).", "r²SCAN+rVV10 force constants in VASP (100 atoms): 741 s on 16 vCPUs (Intel Xeon).", "r²SCAN+rVV10 elastic constants in VASP, 6 runs (100 atoms): 768 to 2,033 s each on 16 vCPUs (AMD EPYC, Intel Xeon).", "HSE06 levels in VASP, 4 runs (100 atoms): 177 to 304 s each on 16 vCPUs (AMD EPYC, Intel Xeon).", "r²SCAN optical spectrum in VASP, 4 runs (100 atoms): 569 to 805 s each on 16 vCPUs (AMD EPYC, Intel Xeon).", "r²SCAN response to a field in VASP, with no result, 3 runs: 109 to 120 s each on 16 vCPUs (AMD EPYC, Intel Xeon)."]}